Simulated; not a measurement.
{"formula": "CaMn2SbO4", "space_group": "C2/c", "property": "magnetic moments under pressure", "method": {"name": "r²SCAN+U (U = 1.7 eV on Mn), from cells of slightly less and more volume with the shape and atoms relaxed, at 0 K", "program": "dft", "known_error": "In our tests of r²SCAN on three strongly magnetic metals, the net moment's fall with pressure was within 12% of the measured one in two of them, but three times too small in YFe₂, and in 29 crystals whose d ln m/d ln V was 1 or more, another meta-GGA found no magnetic order in half, and typically differed by a factor of two in the rest."}, "notes": ["The values leave out spin–orbit coupling.", "The remaining notes are on the crystal's structure and ground state.", "r²SCAN+U can choose the wrong magnetic order, or give one to a crystal that really has none."], "caution": "The crystal's structure or ground state is in some doubt; see the notes after the results.", "structure": {"cell": {"a": 8.833, "b": 9.066, "c": 6.571, "beta": 125.39}, "sites": [["Ca", "4c", 0.25, 0.25, 0], ["Mn", "4a", 0, 0, 0], ["Mn", "4d", 0.25, 0.25, 0.5], ["Sb", "4b", 0, 0.5, 0], ["O", "8f", 0.0311, 0.2486, 0.5364], ["O", "8f", 0.2001, 0.0116, 0.3869]], "relaxed_in": "r²SCAN+U (U = 1.7 eV on Mn)", "starting_structure": "a calculated one from the Alexandria database"}, "values": {"log_moment_slope_with_log_volume": 0.09, "hydrostatic_bulk_modulus_GPa": 109}, "ground_state": {"method": "r²SCAN+U", "program": "dft", "energy_above_hull_meV_per_atom": 288, "magnetic_order": "ferrimagnetic", "kind_of_order_is_decided_in_this_method": false}, "notes_on_the_results": {"notes": ["With 2% less and more volume (steps of 0.02 in ln V), and the shape and atoms relaxed, in the same magnetic order, the pressure changes by +2.27 and −2.08 GPa, which is a bulk modulus of 109 GPa. Each 1% of volume changes a by 0.10%, b by 0.30% and c by 0.45%, and the angles too.", "The integral of the spin density's size, which is 1.21 μB per atom, changes by −0.18% when squeezed and by +0.18% when stretched, so d ln m/d ln V is 0.09.", "The remaining notes are on the crystal's structure and ground state.", "Its opposed Mn moments are equal, as in an antiferromagnet, and it counts as ferrimagnetic only because no symmetry relates their sites.", "The crystal comes out as a metal with its U, which suits insulators: a U favours moments, and an order of charges or orbitals that would open a gap can be missed."]}, "run_times": {"this_property": ["r²SCAN+U relaxation in a fixed cell, 7 runs (16 atoms, 441 k-points, spin-polarised): from 44 s (2 steps) to 96 s (4 steps) on 16 vCPUs (AMD EPYC), summing to 7.8 min."]}}